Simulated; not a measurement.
{"series": "A free film of a compound in the phase antipolar orthorhombic (Pbca) with (201) faces, 12 layers of cations thick, at its crystal's own lattice, bare", "what_changes": "the compound", "about": "These values are gathered from the members' own records, and the series may have further members that aren't given here. A pair of members is compared in the methods that have both. The methods disagree on it if two put it in opposite orders, each by more than any stated margin, and it's otherwise too close to tell if one is within that margin. Signs are counted likewise. A percentage is null where the mean size is within the margin. Agreement between methods doesn't show that they're right.", "quantities": [{"quantity": "the mean surface energy of its two faces, in J/m²", "methods_and_checks": ["Single points, in VASP unless another code is named, on r²SCAN+rVV10 structures that the learned potential PET-MAD searched, at 0 K with static nuclei. One-shot HSE06 is HSE06's energy and levels on r²SCAN+rVV10's orbitals, without self-consistency. r²SCAN+rVV10's bare surface energies, as means over Wulff shapes, against 17 measured on oxides, nearly all by calorimetry on powders: 28% off on average (our mark is 25%), and 7 are too large in size; the changes between them are 79% off (mark 50%), and 37 of 49 go the right way. This missed our marks. The measurements disagree too: monoclinic ZrO2 has 3.45 J/m² by its heat of solution (Radha et al., 2009), and 1.93 by that of adsorbing water (Drazin and Castro, 2015). r²SCAN+rVV10's shifts of the outer atoms, against 18 from diffraction on TiO2, Al2O3, MgO and ZnO: 64% off on average (our mark is 40%), and 12 are too large in size; 16 of 18 have the right sign. This missed our marks. A search with twice the effort, from another seed, found a lower form, by over 0.02 J/m², in 0 of 40 bare films that keep their phase. The largest gain was 0.00 J/m², or 0% of their mean surface energy. The records give the forms so found, but a film with no such start may have missed as much."], "members": [{"member": "HfO2", "r²SCAN+rVV10": 1.987, "r²SCAN": 1.727, "PBEsol": 1.606, "LDA": 1.851, "one-shot HSE06": 1.588}, {"member": "ZrO2", "r²SCAN+rVV10": 1.764, "r²SCAN": 1.526, "PBEsol": 1.441, "LDA": 1.687, "one-shot HSE06": 1.442}, {"member": "Hf0.5Zr0.5O2", "r²SCAN+rVV10": 1.869, "r²SCAN": 1.622, "PBEsol": 1.52, "LDA": 1.763, "one-shot HSE06": 1.51}], "agreement": {"margin": 0.02, "all methods": {"on_each_member's_sign": {"agree": 3, "disagree": 0}, "on_each_pair's_order": {"agree": 3, "disagree": 0}}, "r²SCAN against r²SCAN+rVV10": {"on_each_member's_sign": {"agree": 3, "disagree": 0}, "on_each_pair's_order": {"agree": 3, "disagree": 0}, "mean_difference": -0.248, "mean_absolute_difference_as_percent_of_the_mean_size": 13.3, "mean_absolute_difference_in_changes_between_members_as_percent_of_their_mean_size": 9.9}, "PBEsol against r²SCAN+rVV10": {"on_each_member's_sign": {"agree": 3, "disagree": 0}, "on_each_pair's_order": {"agree": 3, "disagree": 0}, "mean_difference": -0.351, "mean_absolute_difference_as_percent_of_the_mean_size": 18.7, "mean_absolute_difference_in_changes_between_members_as_percent_of_their_mean_size": 26.0}, "LDA against r²SCAN+rVV10": {"on_each_member's_sign": {"agree": 3, "disagree": 0}, "on_each_pair's_order": {"agree": 3, "disagree": 0}, "mean_difference": -0.106, "mean_absolute_difference_as_percent_of_the_mean_size": 5.7, "mean_absolute_difference_in_changes_between_members_as_percent_of_their_mean_size": 26.5}, "one-shot HSE06 against r²SCAN+rVV10": {"on_each_member's_sign": {"agree": 3, "disagree": 0}, "on_each_pair's_order": {"agree": 3, "disagree": 0}, "mean_difference": -0.36, "mean_absolute_difference_as_percent_of_the_mean_size": 19.2, "mean_absolute_difference_in_changes_between_members_as_percent_of_their_mean_size": 34.5}}}, {"quantity": "the film's energy over the compound's usual crystal, in meV per cation", "methods_and_checks": ["Single points, in VASP unless another code is named, on r²SCAN+rVV10 structures that the learned potential PET-MAD searched, at 0 K with static nuclei. One-shot HSE06 is HSE06's energy and levels on r²SCAN+rVV10's orbitals, without self-consistency. r²SCAN+rVV10's bare surface energies, as means over Wulff shapes, against 17 measured on oxides, nearly all by calorimetry on powders: 28% off on average (our mark is 25%), and 7 are too large in size; the changes between them are 79% off (mark 50%), and 37 of 49 go the right way. This missed our marks. The measurements disagree too: monoclinic ZrO2 has 3.45 J/m² by its heat of solution (Radha et al., 2009), and 1.93 by that of adsorbing water (Drazin and Castro, 2015). r²SCAN+rVV10's shifts of the outer atoms, against 18 from diffraction on TiO2, Al2O3, MgO and ZnO: 64% off on average (our mark is 40%), and 12 are too large in size; 16 of 18 have the right sign. This missed our marks. A search with twice the effort, from another seed, found a lower form, by over 0.02 J/m², in 0 of 40 bare films that keep their phase. The largest gain was 0.00 J/m², or 0% of their mean surface energy. The records give the forms so found, but a film with no such start may have missed as much."], "members": [{"member": "HfO2", "r²SCAN+rVV10": 406.2, "r²SCAN": 376.4, "PBEsol": 351.2, "LDA": 385.1, "one-shot HSE06": 362.4}, {"member": "ZrO2", "r²SCAN+rVV10": 366.5, "r²SCAN": 338.6, "PBEsol": 323.4, "LDA": 356.8, "one-shot HSE06": 336.9}, {"member": "Hf0.5Zr0.5O2", "r²SCAN+rVV10": 384.4, "r²SCAN": 355.7, "PBEsol": 335.8, "LDA": 369.1, "one-shot HSE06": 347.9}], "agreement": {"margin": 3.0, "all methods": {"on_each_member's_sign": {"agree": 3, "disagree": 0}, "on_each_pair's_order": {"agree": 3, "disagree": 0}}, "r²SCAN against r²SCAN+rVV10": {"on_each_member's_sign": {"agree": 3, "disagree": 0}, "on_each_pair's_order": {"agree": 3, "disagree": 0}, "mean_difference": -28.8, "mean_absolute_difference_as_percent_of_the_mean_size": 7.5, "mean_absolute_difference_in_changes_between_members_as_percent_of_their_mean_size": 4.8}, "PBEsol against r²SCAN+rVV10": {"on_each_member's_sign": {"agree": 3, "disagree": 0}, "on_each_pair's_order": {"agree": 3, "disagree": 0}, "mean_difference": -48.9, "mean_absolute_difference_as_percent_of_the_mean_size": 12.7, "mean_absolute_difference_in_changes_between_members_as_percent_of_their_mean_size": 30.0}, "LDA against r²SCAN+rVV10": {"on_each_member's_sign": {"agree": 3, "disagree": 0}, "on_each_pair's_order": {"agree": 3, "disagree": 0}, "mean_difference": -15.4, "mean_absolute_difference_as_percent_of_the_mean_size": 4.0, "mean_absolute_difference_in_changes_between_members_as_percent_of_their_mean_size": 28.7}, "one-shot HSE06 against r²SCAN+rVV10": {"on_each_member's_sign": {"agree": 3, "disagree": 0}, "on_each_pair's_order": {"agree": 3, "disagree": 0}, "mean_difference": -36.6, "mean_absolute_difference_as_percent_of_the_mean_size": 9.5, "mean_absolute_difference_in_changes_between_members_as_percent_of_their_mean_size": 35.8}}}, {"quantity": "the film's gap, in eV", "methods_and_checks": ["Single points, in VASP unless another code is named, on r²SCAN+rVV10 structures that the learned potential PET-MAD searched, at 0 K with static nuclei. One-shot HSE06 is HSE06's energy and levels on r²SCAN+rVV10's orbitals, without self-consistency. The crystals' ionisation energies in HSE06, one-shot or self-consistent, against 9 from photoemission on oxides and GaN: 7% off on average (our mark is 10%), and 3 are too large in size; the changes between them are 71% off (mark 50%), and 24 of 27 go the right way. This missed our marks. A search with twice the effort, from another seed, found a lower form, by over 0.02 J/m², in 0 of 40 bare films that keep their phase. The largest gain was 0.00 J/m², or 0% of their mean surface energy. The records give the forms so found, but a film with no such start may have missed as much. One-shot gaps are wider than self-consistent ones by 10% in TiO2, 32% in CeO2, and within 5% of them in our other compounds that had both."], "members": [{"member": "HfO2", "r²SCAN+rVV10": 4.28, "one-shot HSE06": 5.33}, {"member": "ZrO2", "r²SCAN+rVV10": 4.07, "one-shot HSE06": 5.25}, {"member": "Hf0.5Zr0.5O2", "r²SCAN+rVV10": 4.16, "one-shot HSE06": 5.3}], "agreement": {"margin": 0.05, "one-shot HSE06 against r²SCAN+rVV10": {"on_each_member's_sign": {"agree": 3, "disagree": 0}, "on_each_pair's_order": {"agree": 1, "disagree": 0, "too_close_to_tell": 2}, "mean_difference": 1.12, "mean_absolute_difference_as_percent_of_the_mean_size": 26.9, "mean_absolute_difference_in_changes_between_members_as_percent_of_their_mean_size": 61.9}}}, {"quantity": "the crystal's ionisation energy through the film's faces, as their mean, in eV", "methods_and_checks": ["Single points, in VASP unless another code is named, on r²SCAN+rVV10 structures that the learned potential PET-MAD searched, at 0 K with static nuclei. One-shot HSE06 is HSE06's energy and levels on r²SCAN+rVV10's orbitals, without self-consistency. The crystals' ionisation energies in HSE06, one-shot or self-consistent, against 9 from photoemission on oxides and GaN: 7% off on average (our mark is 10%), and 3 are too large in size; the changes between them are 71% off (mark 50%), and 24 of 27 go the right way. This missed our marks. A search with twice the effort, from another seed, found a lower form, by over 0.02 J/m², in 0 of 40 bare films that keep their phase. The largest gain was 0.00 J/m², or 0% of their mean surface energy. The records give the forms so found, but a film with no such start may have missed as much. One-shot gaps are wider than self-consistent ones by 10% in TiO2, 32% in CeO2, and within 5% of them in our other compounds that had both."], "members": [{"member": "HfO2", "r²SCAN+rVV10": 6.43, "one-shot HSE06": 7.19}, {"member": "ZrO2", "r²SCAN+rVV10": 6.31, "one-shot HSE06": 7.06}, {"member": "Hf0.5Zr0.5O2", "r²SCAN+rVV10": 6.33, "one-shot HSE06": 7.08}], "agreement": {"margin": 0.05, "one-shot HSE06 against r²SCAN+rVV10": {"on_each_member's_sign": {"agree": 3, "disagree": 0}, "on_each_pair's_order": {"agree": 2, "disagree": 0, "too_close_to_tell": 1}, "mean_difference": 0.753, "mean_absolute_difference_as_percent_of_the_mean_size": 11.9, "mean_absolute_difference_in_changes_between_members_as_percent_of_their_mean_size": 8.3}}}, {"quantity": "the mean surface stress, in N/m", "methods_and_checks": ["Single points, in VASP unless another code is named, on r²SCAN+rVV10 structures that the learned potential PET-MAD searched, at 0 K with static nuclei. One-shot HSE06 is HSE06's energy and levels on r²SCAN+rVV10's orbitals, without self-consistency. It hasn't been checked against measurements. A search with twice the effort, from another seed, found a lower form, by over 0.02 J/m², in 0 of 40 bare films that keep their phase. The largest gain was 0.00 J/m², or 0% of their mean surface energy. The records give the forms so found, but a film with no such start may have missed as much."], "members": [{"member": "HfO2", "r²SCAN+rVV10": 3.32}, {"member": "ZrO2", "r²SCAN+rVV10": 3.11}, {"member": "Hf0.5Zr0.5O2", "r²SCAN+rVV10": 3.14}]}]}